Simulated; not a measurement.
{"formula": "Sr4Nb3VO12", "space_group": "Im-3m", "property": "magnetic moments under pressure", "method": {"name": "r²SCAN+U (U = 1 eV on V), from cells of slightly less and more volume with the shape and atoms relaxed, at 0 K", "program": "dft", "known_error": "In our tests of r²SCAN on three strongly magnetic metals, the net moment's fall with pressure was within 12% of the measured one in two of them, but three times too small in YFe₂, and in 29 crystals whose d ln m/d ln V was 1 or more, another meta-GGA found no magnetic order in half, and typically differed by a factor of two in the rest."}, "notes": ["The remaining notes are on the crystal's structure and ground state.", "r²SCAN+U can choose the wrong magnetic order, or give one to a crystal that really has none."], "caution": "The crystal's structure or ground state is in some doubt; see the notes after the results.", "structure": {"cell": {"a": 8.025}, "sites": [["Sr", "8c", 0.25, 0.25, 0.25], ["Nb", "6b", 0, 0.5, 0.5], ["V", "2a", 0, 0, 0], ["O", "12d", 0.25, 0, 0.5], ["O", "12e", 0.2548, 0, 0]], "relaxed_in": "r²SCAN+U (U = 1 eV on V)", "starting_structure": "a calculated one from the Alexandria database"}, "values": {"log_moment_slope_with_log_volume": 1.1, "hydrostatic_bulk_modulus_GPa": 169}, "ground_state": {"method": "r²SCAN+U", "program": "dft", "energy_above_hull_meV_per_atom": 0, "magnetic_order": "antiferromagnetic", "kind_of_order_is_decided_in_this_method": false}, "notes_on_the_results": {"notes": ["With 2% less and more volume (steps of 0.02 in ln V), and the shape and atoms relaxed, in the same magnetic order, the pressure changes by +3.54 and −3.21 GPa, which is a bulk modulus of 169 GPa.", "The integral of the spin density's size, which is 0.14 μB per atom, changes by −2.16% when squeezed and by +2.26% when stretched, so d ln m/d ln V is 1.10.", "The remaining notes are on the crystal's structure and ground state.", "The magnetic order is undecided, since the lowest states are too close to rank with confidence.", "The V ions lie on a symmetry axis and, by a rough count from the net moment, may have their d level partly filled. Uniform strains that split it led to no clearly lower state, but no run started from a Jahn–Teller distortion that alternates from ion to ion. So r²SCAN+U could have missed a gap that needs such a distortion, or an order of the orbitals or charges.", "The crystal comes out as a metal with its U, which suits insulators: a U favours moments, and an order of charges or orbitals that would open a gap can be missed."]}, "run_times": {"this_property": ["r²SCAN+U relaxation in a fixed cell, 3 runs (40 atoms, 256 k-points, spin-polarised, 3 steps): 50 to 65 s each on 16 vCPUs (AMD EPYC), summing to 2.8 min."]}}